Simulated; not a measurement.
{"formula": "AgCuCdSiTe4", "space_group": "I-4", "property": "Seebeck coefficient against doping and temperature", "of": {"carriers": "electrons"}, "method": {"name": "Boltzmann equation at a constant relaxation time, on r²SCAN's bands with spin–orbit coupling and without rVV10", "program": "The DFT code and BoltzTraP2 26.3.1", "known_error": "In our tests on 18 doped crystals with gaps under 1 eV in r²SCAN, it missed 76 measured coefficients by 24 μV/K in the median, and nine in ten by under 100."}, "notes": ["BoltzTraP2 interpolated the bands from 172 k-points that symmetry leaves distinct, and misses further points near the edges by about 1 meV.", "The undoped values hang on the gap, and the coefficient above all on the assumption that electrons and holes have the same relaxation time. At 300 K they hold only for a perfect crystal, since a real one's defects can outnumber so few carriers. At 300 K the coefficient can be tens of μV/K off, since the sums count no state over 18 kT from the Fermi level.", "Each mass is that of one parabolic band with as many electrons and the same conductivity or Seebeck coefficient. Those are of the electrons alone, and count the undoped crystal's own among them.", "The values without an axis are for grains of all orientations side by side.", "While one sign of carrier conducts, the coefficient depends on how the relaxation time changes with energy, and not on its length. The second set of values has scattering in proportion to the density of states, which in doped crystals missed measurements by more, nearly always falling short, and sometimes had the wrong sign.", "Doping only moves the Fermi level in the static crystal's bands, which is crude at 10²¹ per cm³. Phonon drag and polarons are left out, and whether the crystal can be so doped or so heated isn't calculated.", "The remaining notes are on the crystal's structure and ground state.", "r²SCAN+rVV10 puts Cu's and Ag's filled d levels too high, so such a compound's gap is typically 0.6 to 1.1 eV too narrow, and can close.", "With spin–orbit coupling a gap in r²SCAN+rVV10 is usually too narrow, so it needn't be nearer the real one than the gap without."], "caution": "Some of these results are doubtful; see the notes after them.", "values": {"net_doping_per_cm3": [1e+18, 1e+19, 1e+20, 1e+21], "seebeck_coefficient_microvolt_per_K": {"300 K": [-221, -130, -62, null], "600 K": [-395, -238, -116, null], "900 K": [-271, -308, -162, null]}, "seebeck_coefficient_with_scattering_by_density_of_states_microvolt_per_K": {"300 K": [-131, 9, -19, null], "600 K": [-246, -77, -23, null], "900 K": [-261, -151, -38, null]}, "seebeck_coefficient_by_axis_microvolt_per_K": {"a": {"300 K": [-224, -135, -63, null], "600 K": [-402, -244, -119, null], "900 K": [-291, -315, -168, null]}, "c": {"300 K": [-215, -119, -58, null], "600 K": [-379, -223, -107, null], "900 K": [-224, -288, -146, null]}}, "conductivity_over_relaxation_time_1e18_per_ohm_m_s": {"300 K": [0.25, 1.7, 11, null], "600 K": [0.16, 1.4, 10, null], "900 K": [0.28, 1.2, 9.0, null]}, "conductivity_over_relaxation_time_by_axis_1e18_per_ohm_m_s": {"a": {"300 K": [0.25, 1.8, 12, null], "600 K": [0.17, 1.5, 11, null], "900 K": [0.3, 1.3, 10, null]}, "c": {"300 K": [0.24, 1.6, 8.8, null], "600 K": [0.15, 1.2, 8.1, null], "900 K": [0.25, 0.96, 6.9, null]}}, "undoped_seebeck_coefficient_microvolt_per_K": {"300 K": -558, "600 K": -270, "900 K": -179}, "undoped_seebeck_coefficient_with_scattering_by_density_of_states_microvolt_per_K": {"300 K": -830, "600 K": -410, "900 K": -272}, "undoped_seebeck_coefficient_by_axis_microvolt_per_K": {"a": {"300 K": -574, "600 K": -294, "900 K": -204}, "c": {"300 K": -528, "600 K": -219, "900 K": -121}}, "undoped_conductivity_over_relaxation_time_1e18_per_ohm_m_s": {"300 K": 5.8e-05, "600 K": 0.023, "900 K": 0.23}, "undoped_conductivity_over_relaxation_time_by_axis_1e18_per_ohm_m_s": {"a": {"300 K": 5.8e-05, "600 K": 0.023, "900 K": 0.25}, "c": {"300 K": 5.9e-05, "600 K": 0.022, "900 K": 0.21}}, "undoped_carriers_of_each_sign_per_cm3": {"300 K": 180000000000000.0, "600 K": 1.1e+17, "900 K": 1.4e+18}, "fermi_level_above_the_conduction_band_bottom_eV": {"300 K": [0.02, 0.11, 0.26, null], "600 K": [-0.07, 0.06, 0.23, null], "900 K": [-0.15, -0.02, 0.2, null]}, "conductivity_mass_in_electron_masses": {"300 K": [0.11, 0.16, 0.26, null], "600 K": [0.18, 0.2, 0.28, null], "900 K": [0.24, 0.25, 0.31, null]}, "seebeck_mass_in_electron_masses": {"300 K": [0.12, 0.23, 0.45, null], "600 K": [0.24, 0.31, 0.46, null], "900 K": [0.37, 0.39, 0.49, null]}, "highest_power_factor_over_relaxation_time_1e10_W_per_m_K2_s": {"300 K": 4.5, "600 K": 14, "900 K": 24}, "doping_at_that_power_factor_per_cm3": {"300 K": 5e+19, "600 K": 1e+20, "900 K": 2e+20}, "seebeck_coefficient_at_that_power_factor_microvolt_per_K": {"300 K": -84, "600 K": -116, "900 K": -134}, "with_a_coefficient_of_at_least_100_microvolt_per_K": {"highest_power_factor_over_relaxation_time_1e10_W_per_m_K2_s": {"300 K": 4.3}, "doping_at_that_power_factor_per_cm3": {"300 K": 3e+19}, "seebeck_coefficient_at_that_power_factor_microvolt_per_K": {"300 K": -101}}, "gap_of_these_bands_eV": 0.5}, "structure": {"cell": {"a": 6.231, "c": 12.021}, "sites": [["Ag", "2a", 0, 0, 0], ["Cu", "2b", 0, 0, 0.5], ["Cd", "2c", 0, 0.5, 0.25], ["Si", "2d", 0, 0.5, 0.75], ["Te", "8g", 0.2151, 0.2581, 0.6214]], "relaxed_in": "r²SCAN+rVV10", "starting_structure": "a calculated one from the Open Quantum Materials Database"}, "ground_state": {"method": "r²SCAN+rVV10", "program": "dft", "energy_above_hull_meV_per_atom": 12, "magnetic_order": "none"}, "notes_on_the_results": {"notes": ["The undoped crystal's own electrons and holes change the coefficient by 10 μV/K or more up to 10¹⁸ per cm³ at 900 K, and the second set's often at heavier doping and lower temperature too. Those values hang on the gap, and on giving electrons and holes the same relaxation time. r²SCAN usually makes a gap too narrow. HSE06 gives these bands a gap of 0.96 eV.", "The bands have a gap of 0.50 eV, against a gap of 0.67 eV without spin–orbit coupling.", "Within 0.3 eV of their bottom, the conduction bands have minima at Γ (one valley) and at the zone-boundary point k = (0.5, 0.5, 0) (2 valleys, 0.12 eV higher). Here k is in the reciprocal axes of the conventional cell. Valleys with a barrier of under 15 meV between them count as one.", "A null Seebeck coefficient at one doping is where the Fermi level would lie over 0.5 eV beyond the gap, which wasn't calculated.", "The highest power factor is sought among the dopings of 10¹⁷ to 10²¹ per cm³ that give the coefficient the carriers' own sign, and leave the Fermi level within 0.5 eV of the gap. At 300 K its coefficient is under 100 μV/K in size, so the carriers' own conduction of heat would leave a poor thermoelectric."]}, "run_times": {"this_property": ["r²SCAN single point, 2 runs (8 atoms): 13 s (36 k-points) and 16 s (200 k-points) on 4 vCPUs.", "r²SCAN single point with band energies, 2 runs (8 atoms, 5×5×5 k-mesh): 21 s (bands at 3 k-points) and 62 s (bands at 87 k-points) on 4 vCPUs (Intel Xeon).", "r²SCAN+SOC single point with band energies, 4 runs (8 atoms, 75 k-points): from 19 s (bands at 21 k-points) to 45 s (bands at 83 k-points) on 16 vCPUs (AMD EPYC), summing to 2.2 min.", "BoltzTraP2, band interpolation and Boltzmann transport (8 atoms, 12 bands, 172 irreducible k-points): 10 s on 4 vCPUs (AMD EPYC).", "BoltzTraP2, band interpolation and search for valleys (8 atoms, 12 bands, 172 irreducible k-points): 8 s on 4 vCPUs (AMD EPYC).", "Together these used 43 vCPU-minutes."]}}